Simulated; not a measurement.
{"property": "binding energies and charge levels of a defect pair", "host": "zinc-blende CdTe", "formula": "CdTe", "space_group": "F-43m", "defect": "Na on a site of Cd next to an interstitial H", "symbol": "Na_Cd–H_i", "method": "The defects' values and the gaps are calculated by DFT, and not measured. The main ones are the hybrid HSE06's, with r²SCAN's beside them where those were obtained. The program is the DFT code (and for some runs version 0.2.0), a plane-wave PAW code, at 420 eV, with one mean-value k-point in each supercell. In every functional the cell is held at r²SCAN's lattice, and the host's sites and the distances between them are r²SCAN's. At each charge r²SCAN relaxed many starts in the small cell (sites, bonds made or broken, spins and random moves), and the best of those in the main cell. HSE06 then relaxed the best few at the charges that might be stable, with further starts where a carrier might settle on one atom. Charged cells have Kumagai and Oba's correction (Phys. Rev. B 89, 195205), by our own code, with the static permittivity. Band edges are the perfect crystal's in the same functional, a hybrid's from a coarse mesh plus r²SCAN's change to a fine one, and they aren't shifted to the measured gap. As a check of the size, r²SCAN's lowest structures were relaxed again in the large cell. There is no spin–orbit coupling, dispersion term or vibrational energy. Each run's spin is collinear and fixed. Open shells with no net spin were tried only on dangling bonds in a covalent crystal, or where some moments had turned over by themselves. Holes on separate anions were mostly tried only with parallel spins, so their net spin is undecided.", "known_error": "Against 60 measured levels of pairs, most of them in Si and none a deep one in an oxide, this method's HSE06 missed by 0.09 eV on average and by at most 0.42, so close levels or spins may be in the wrong order, and 14 of the 60 came out metastable or at or beyond a band's edge. Against 18 measured binding energies HSE06 missed by 0.21 eV on average and by at most 0.74, nearly always binding too strongly. Other functionals' values weren't checked against measurements. Levels in wide-gap oxides and nitrides are probably less sure, since they move with the share of exact exchange. The large cell moved about 95% of r²SCAN's levels and bindings by 0.09 eV or less, though it tends to move a layered host's further. Searching 61 defects again, with three times the random moves, found a lower state in HSE06 for 5 of them, by 0.2 to 0.5 eV, and at 7 of 183 stable charges.", "definitions": "The two parts are nearest neighbours of their kinds of site, and an interstitial lies beside its partner or on an atom beside it. A binding energy is the separate parts' energy less the pair's, so it's positive where they attract. At a fixed charge the parts share it in the cheapest way that their counted states allow, which may leave a hole (h⁺) or an electron (e⁻) to the crystal. At a given Fermi level each has its own stable charge, and electrons come and go at that level. A neutral defect is the lowest of its neutral state and its charged ones with their carriers given to the crystal, at the band's edge or self-trapped. Each charge has the lowest sites, shape and spin that were found for it, so a level may join states on unlike sites. Levels are thermodynamic. Stable charges, structures and unlabelled values are HSE06's. A level at or just beyond an edge is of a localised state, and may lie inside the real gap, above all where HSE06's is too narrow. Another functional's values are for the same charges, from its own valence band, and may lie outside its own gap. They're left out where no such state was obtained in it, or its lowest isn't counted. A state isn't counted if a carrier has over 30% of its weight spread on the far half of the atoms, so shallow, hydrogen-like levels are missing, and such a donor or acceptor shows as charged across the gap. Nor is one in which the host breaks down at an extreme charge, by joining its anions with more holes than the parts bring or by further atoms leaving their sites, though most that have a milder charge's shape do count, as do most pairs with v_O at +2. Such states weren't searched in full. A state's energy is its cell's less the perfect cell's, with its electrons exchanged at the valence band's top and no reservoir for its atoms. Its nearest atoms are in Å from its middle. An atom's moment is the spin in its share of the cell, which can be a neighbour's dangling bond's. A small v is a vacancy.", "notes_with_values_in_HSE06_unless_they_name_another_method": ["Some of these results are doubtful; see the notes after them."], "band_gap_eV": {"HSE06": 1.51, "r2SCAN": 1.17}, "binding_energies": {"at_fixed_charge": [{"reaction": "Na_Cd(-1) + H_i(+1) → Na_Cd–H_i(0)", "binding_eV": {"HSE06": 0.59, "r2SCAN": 0.61, "r2SCAN_in_the_large_cell": 0.61}}], "by_fermi_level_in_HSE06": [{"fermi_level": "the valence band's top", "reaction": "Na_Cd(-1) + H_i(+1) → Na_Cd–H_i(0)", "binding_eV": {"HSE06": 0.59}}, {"fermi_level": "mid-gap", "reaction": "Na_Cd(-1) + H_i(+1) → Na_Cd–H_i(0)", "binding_eV": {"HSE06": 0.59}}, {"fermi_level": "the conduction band's bottom", "reaction": "Na_Cd(-1) + H_i(-1) → Na_Cd–H_i(0) + 2 e⁻", "binding_eV": {"HSE06": 0.25}}], "between_neutral_defects_in_HSE06": {"binding_eV": {"HSE06": 2.1}, "with_their_carriers_in_the_crystal": ["Na_Cd(-1)", "H_i(+1)"]}}, "stable_charges_in_HSE06": [0], "charge_transition_levels": [], "parts_alone": {"Na_Cd": {"stable_charges_in_HSE06": [-1], "charge_transition_levels": []}, "H_i": {"stable_charges_in_HSE06": [1, -1], "charge_transition_levels": [{"transition": "(+1/-1)", "above_valence_band_eV": {"HSE06": 1.34, "r2SCAN": 1.01, "r2SCAN_in_the_large_cell": 1.01}, "below_conduction_band_in_HSE06_eV": 0.17}], "levels_of_metastable_charges_between": [{"transition": "(0/-1)", "above_valence_band_eV": {"HSE06": 0.88, "r2SCAN": 0.56, "r2SCAN_in_the_large_cell": 0.56}, "below_conduction_band_in_HSE06_eV": 0.63}]}}, "states": [{"method": "HSE06", "charge": 0, "stable_for_fermi_levels_eV": [0.0, 1.51], "net_spin_μB": 0, "structure": "One Na lies between the sites, with 6 Te at 2.97 to 3.65 Å, 3 Cd at 3.29 to 3.30 Å and 1 H at 3.55 Å. One H lies between the sites, with 1 Te at 1.66 Å. A 4-fold site of Cd is empty, 2.12 Å from the Na and 1.44 Å from the H. Those two atoms are 3.55 Å apart.", "energy_eV": {"HSE06": 6756.163}, "of_which_Kumagai_Oba_correction_eV": 0, "nearest_atoms": ["Na 1.09 1.09 -1.09", "H -0.96 -0.96 0.96", "Te -1.92 -1.92 1.92", "Te -1.83 1.49 -1.50", "Te 1.50 -1.83 -1.50", "Te 1.50 1.50 1.83", "Cd 3.19 3.19 0.34", "Cd 3.19 -0.34 -3.19", "Cd -0.34 3.19 -3.19", "Te 4.69 1.49 -1.49", "Te 1.49 4.69 -1.49", "Te 1.49 1.49 -4.69", "Cd 0.00 -3.47 3.47", "Cd -3.47 -3.47 0.00", "Cd -3.47 0.00 3.47"], "next_state_found": {"method": "HSE06", "higher_by_eV": {"HSE06": 0.14}, "net_spin_μB": 0, "structure": "One Na lies on a 4-fold site of Cd, with 4 Te at 2.94 to 3.32 Å. One H lies between the sites, with 1 Te at 1.65 Å. Those two atoms are 4.97 Å apart."}}, {"method": "HSE06", "charge": -1, "stable_for_fermi_levels_eV": null, "net_spin_μB": 1, "structure": "One Na lies on a 4-fold site of Cd, with 1 H at 2.46 Å and 4 Te at 2.97 to 2.99 Å. One H lies between the sites, with 1 Cd at 1.98 Å. Those two atoms are 2.46 Å apart. Its largest moments, in μB, are 0.44 on H and 0.30 on Te.", "energy_eV": {"HSE06": 6758.653}, "of_which_Kumagai_Oba_correction_eV": 0.124}, {"method": "HSE06", "charge": -2, "stable_for_fermi_levels_eV": null, "net_spin_μB": 0, "structure": "One Na lies on a 4-fold site of Cd, with 1 H at 2.52 Å, 4 Te at 2.97 to 3.08 Å and 2 Cd at 3.69 to 3.70 Å. One H lies between the sites, with 2 Cd at 1.96 to 1.97 Å. Those two atoms are 2.52 Å apart. Of the host's other atoms, these have drawn together: Cd–Cd from 4.64 to 3.35 Å.", "energy_eV": {"HSE06": 6759.654}, "of_which_Kumagai_Oba_correction_eV": 0.428}], "search": {"charges_tried": [-2, -1, 0, 1, 2], "r2SCAN_relaxations_in_the_small_cell": 315, "r2SCAN_relaxations_in_the_main_cell": 26, "HSE06_relaxations": 7}, "host_crystal": {"lattice": "relaxed in r²SCAN", "primitive_cell_Å": ["3.2787 -3.2787 0.0000", "-3.2787 0.0000 -3.2787", "3.2787 3.2787 0.0000"], "atoms_Å": ["Cd 0.0000 0.0000 0.0000", "Te 1.6394 -1.6394 -1.6393"], "static_permittivity_in_r2SCAN_xx_yy_zz": [10.7, 10.7, 10.7], "supercells": {"small": {"atoms": 64, "nearest_image_Å": 13.1}, "main": {"atoms": 216, "nearest_image_Å": 19.7, "matrix": [[-3, -6, -3], [-3, 0, 3], [-3, 0, -3]], "k_point": [0.23, -0.23, -0.25]}, "large": {"atoms": 304, "nearest_image_Å": 24.1}}}, "notes_on_the_results": {"notes_with_values_in_HSE06_unless_they_name_another_method": ["For Na_Cd–H_i(+1), 2 of 2 relaxations in HSE06 gave no result, so a lower state may be missing.", "For Na_Cd(0), 2 of 3 relaxations in HSE06 gave no result, so a lower state may be missing."]}, "run_times": ["search of many r²SCAN relaxations, four at a time, in the small cell, 9 runs (64 to 65 atoms): 2,721 to 6,036 s each on 16 vCPUs (AMD EPYC, Intel Xeon).", "r²SCAN relaxation, in the main cell, 27 runs: 7 to 52 s each on one H100.", "HSE06 band edges, in the primitive cell (2 atoms): 16 s on 32 vCPUs (AMD EPYC).", "r²SCAN band edges, in the primitive cell, 2 runs (2 atoms): 8 to 29 s each on 32 vCPUs (AMD EPYC).", "HSE06 relaxation, in the main cell, 6 runs: 29 to 180 s each on one H100.", "HSE06 relaxation, in the main cell, which ended unfinished, 2 runs: 212 to 314 s each on 16 vCPUs (AMD EPYC).", "HSE06 run in the DFT code that was repeated with more memory, which ended unfinished, 2 runs: 4,008 to 4,152 s each on 60 vCPUs (Intel Xeon).", "r²SCAN relaxation, in the large cell, 2 runs: 12 to 20 s each on one H100."]}